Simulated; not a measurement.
{"formula": "Ba2Ag4Sn3Sb", "space_group": "P-4m2", "property": "plasma frequency and Fermi velocity", "method": {"name": "r²SCAN", "program": "The DFT code and BoltzTraP2 26.3.1", "known_error": "In our tests on 28 metals, its plasma frequencies missed the measured ones by 13% in the median and were mostly too high, most of all in the magnets Fe and FeSn, at 1.7 and 2.6 times the measured."}, "notes": ["BoltzTraP2 interpolated the bands from 1260 irreducible k-points. The sums over the Fermi surface are at 300 K, without spin–orbit coupling. The plasma frequency is Drude's, unscreened. All electrons are taken to have one mean free path λ, which isn't calculated. Correlations that make electrons heavier are left out."], "structure": {"cell": {"a": 4.865, "c": 11.429}, "sites": [["Ba", "2g", 0, 0.5, 0.2446], ["Ag", "1a", 0, 0, 0], ["Ag", "1b", 0.5, 0.5, 0], ["Ag", "2g", 0, 0.5, 0.6341], ["Sn", "1c", 0.5, 0.5, 0.5], ["Sn", "2g", 0, 0.5, 0.8762], ["Sb", "1d", 0, 0, 0.5]], "relaxed_in": "r²SCAN", "starting_structure": "a calculated one from the Alexandria database"}, "values": {"plasma_frequency_eV": 4.05, "rms_fermi_velocity_1e5_m_per_s": 6.05, "resistivity_times_mean_free_path_1e-16_ohm_m2": 19.0, "lowest_plasma_frequency_eV": 2.69, "highest_plasma_frequency_eV": 4.59, "resistivity_times_mean_free_path_along_best_axis_1e-16_ohm_m2": 15.0, "resistivity_times_mean_free_path_along_worst_axis_1e-16_ohm_m2": 41.4}, "ground_state": {"method": "r²SCAN", "program": "dft", "energy_above_hull_meV_per_atom": 72, "magnetic_order": "none"}, "notes_on_the_results": {"notes": ["The plasma frequency is 4.59 eV in the ab plane and 2.69 along c, with a root mean square of 4.05. On their own k-mesh, these sums have 0.46 states per eV and atom at the Fermi level.", "The resistivity times λ is 15.0 × 10⁻¹⁶ Ω m² in the ab plane and 41.4 along c, with a harmonic mean of 19.0."]}, "run_times": {"this_property": ["r²SCAN single point with band energies (10 atoms, 192 k-points, bands at 40 k-points): 26 s on 4 vCPUs (AMD EPYC).", "r²SCAN single point with band energies, 8 runs (10 atoms, 192 k-points): from 17 s (bands at 90 k-points) to 76 s (bands at 1,260 k-points) on 16 vCPUs (AMD EPYC), summing to 5.4 min.", "BoltzTraP2, band interpolation and Boltzmann transport, 5 runs (10 atoms, 5 bands): from 3 s (40 irreducible k-points) to 11 s (1,260 irreducible k-points) on 4 vCPUs (Intel Xeon), summing to 26 s.", "Together these used 89 vCPU-minutes."]}}